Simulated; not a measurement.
{"formula": "FeSe2", "space_group": "Pa-3", "property": "point defect", "of": {"defect": "As on Se's site"}, "method": {"name": "r²SCAN supercell at one k-point, searched from several starting structures in PBEsol, corrected for its size, and set against HSE06's band edges", "program": "VASP 6.6.1, with our DFT code for the band edges and the permittivity, and pydefect 0.10.1 for the correction", "known_error": "Twenty-four acceptors' levels were 0.26 eV from measured ones on average, and mostly too deep; formation energies were 0.5 eV off for Schottky and Frenkel pairs, nearly all in halides, and a like calculation of neutral oxygen vacancies was 0.8 eV off."}, "notes": ["Charges from +1 to −1 were calculated, in a supercell of 48 atoms whose images lie 10.0 Å apart. There, at one mean-value k-point, away from Γ, VASP relaxed eight defect structures with PBEsol, and then, with r²SCAN, the best at each charge that the defect held. A relaxation stops, often at its first step in the second functional, once it is predicted to gain under 4 meV more in the first or 8 meV in the second, and that gain is counted. One that runs out of steps may have up to 50 meV left. The size correction (after Kumagai and Oba) uses a static permittivity of 21, from our DFT code's perturbation theory with r²SCAN. That functional gives this crystal a direct gap of only 0.47 eV, so the permittivity is a rough one, from a coarse k-mesh that avoids the points of high symmetry.", "The remaining notes are on the crystal's structure and ground state.", "A real form can lie above another if it is made at high pressure or temperature. DFT can also misrank two forms, as r²SCAN puts rutile above anatase, and hcp Co above bcc."], "caution": "Some of these results are doubtful; see the notes after them.", "values": {"host_band_gap_eV": 1.58, "stable_charges": [0, -1], "transition_levels": [{"charges": "0/-1", "above_valence_band_eV": 1.48, "below_conduction_band_eV": 0.1}], "formation_energy_with_fermi_level_at_valence_band_top_eV": {"0": 0.83, "-1": 2.31}, "formation_energy_with_fermi_level_in_mid_gap_eV": 0.83, "growth_for_these_energies": {"favours_the_defect": "most", "chemical_potentials_from_elements_at_0_K_eV": {"As": -0.35, "Se": 0.0}, "in_equilibrium_with": ["the phases into which the crystal would decompose, in its place", "elemental Se", "solid As₂Se₃ from the Materials Project"]}, "unpaired_electrons": {"0": 1, "-1": 0}}, "structure": {"cell": {"a": 5.771}, "sites": [["Fe", "4a", 0, 0, 0], ["Se", "8c", 0.3775, 0.3775, 0.3775]], "relaxed_in": "r²SCAN", "starting_structure": "a calculated one from the Materials Project"}, "ground_state": {"method": "r²SCAN", "program": "our DFT code", "energy_above_hull_meV_per_atom": 52, "magnetic_order": "none"}, "notes_on_the_results": {"notes": ["Aligned by the mean electrostatic potential, HSE06's valence-band top lies 0.89 eV below r²SCAN's, and its conduction-band bottom 0.22 eV above r²SCAN's, whose gap is 0.47 eV with the supercell's settings. Unless it is said below, a deep level stays put while those edges move, so its depth changes by that edge's shift.", "At a charge of −1, it has 3 Fe at 2.41 Å and 1 Se at 2.41 Å, where Se had 3 Fe at 2.40 Å and 1 Se at 2.45 Å. At a charge of 0, with one unpaired electron and 68% of the atoms' spin on one Fe, it has 3 Fe at 2.37 to 2.44 Å and 1 Se at 2.43 Å, where Se had 3 Fe at 2.40 Å and 1 Se at 2.45 Å.", "These energies put the crystal 52 meV per atom above its competing phases of other formulas, so it is taken as level with them, which narrows the chemical potentials' range or fixes them.", "No growth is in equilibrium with so unstable a crystal. Its own atoms' chemical potentials are on average 0.05 eV higher than those that are used, and one element's may be many times that, which would shift the formation energies, but not the levels.", "The level (0/−1) lies inside r²SCAN's own conduction band, and would leave the gap if it moved with that edge to HSE06's. The level (0/−1) lies so near the conduction-band bottom that the charge −1 may not be stable. Only the nearest neighbours are listed, so longer bonds may be left out. HSE06 may make the gap of a non-magnetic compound of Fe far too wide, as it does pyrite's by over 1 eV, so levels may lie nearer one edge or both than is given. The edges' error also passes into the formation energies of charged states, and of those with a shallow or localised carrier.", "The remaining notes are on the crystal's structure and ground state.", "Another structure of this formula, a measured one (COD 9017436) in space group Pnnm, lies 31 meV per atom below the crystal.", "In r²SCAN, a gap as narrow as this crystal's is often half the real one, or less."]}, "run_times": {"this_property": ["Our DFT code, r²SCAN single point (12 atoms, 54 k-points): 8 s on 4 vCPUs (Intel Xeon).", "Our DFT code, HSE06 single point with band energies (12 atoms, 5×5×5 k-mesh, bands at 1 k-point): 2.2 min on 16 vCPUs (Intel Xeon).", "Our DFT code, r²SCAN single point with band energies (12 atoms, 5×5×5 k-mesh, bands at 4 k-points): 4 s on 4 vCPUs (AMD EPYC).", "Our DFT code, r²SCAN DFPT permittivity and Born charges with their ground state (12 atoms, 54 k-points): 4.0 min on 4 vCPUs (AMD EPYC).", "Our DFT code, r²SCAN DFPT Γ-point phonons with their ground state (12 atoms, 54 k-points): 12 min on 16 vCPUs (Intel Xeon).", "pydefect, finite-size charge corrections, 7 runs: 2 s each on 4 vCPUs (AMD EPYC), summing to 14 s.", "Its runs, timed or not, include those on the perfect crystal, and any on an element, but not those behind its hull of competing phases."]}}